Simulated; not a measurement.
{"formula": "Sr2NiPt", "space_group": "R3m", "property": "plasma frequency and Fermi velocity", "method": {"name": "r²SCAN+rVV10", "program": "The DFT code and BoltzTraP2 26.3.1", "known_error": "In our tests on 28 metals, its plasma frequencies missed the measured ones by 13% in the median and were mostly too high, most of all in the magnets Fe and FeSn, at 1.7 and 2.6 times the measured."}, "notes": ["BoltzTraP2 interpolated the bands from 4807 irreducible k-points. The sums over the Fermi surface are at 300 K, without spin–orbit coupling. The plasma frequency is Drude's, unscreened. All electrons are taken to have one mean free path λ, which isn't calculated. Correlations that make electrons heavier are left out.", "These are the figures of the magnetic order that is given, and can change much with that order."], "caution": "The crystal's structure or ground state is in some doubt; see the notes after the results.", "values": {"plasma_frequency_eV": 2.68, "rms_fermi_velocity_1e5_m_per_s": 4.94, "resistivity_times_mean_free_path_1e-16_ohm_m2": 37.3, "lowest_plasma_frequency_eV": 2.54, "highest_plasma_frequency_eV": 2.74, "resistivity_times_mean_free_path_along_best_axis_1e-16_ohm_m2": 32.4, "resistivity_times_mean_free_path_along_worst_axis_1e-16_ohm_m2": 53.5}, "structure": {"cell": {"a": 4.217, "c": 23.62}, "sites": [["Sr", "3a", 0, 0, 0], ["Sr", "3a", 0, 0, 0.1687], ["Ni", "3a", 0, 0, 0.4175], ["Pt", "3a", 0, 0, 0.7511]], "relaxed_in": "r²SCAN+rVV10", "starting_structure": "a calculated one from the Alexandria database"}, "ground_state": {"method": "r²SCAN+rVV10", "program": "dft", "energy_above_hull_meV_per_atom": 56, "magnetic_order": "antiferromagnetic", "kind_of_order_is_decided_in_this_method": false}, "notes_on_the_results": {"notes": ["The plasma frequency is 2.74 eV in the ab plane and 2.54 along c, with a root mean square of 2.68. On their own k-mesh, these sums have 0.34 states per eV and atom at the Fermi level.", "The resistivity times λ is 32.4 × 10⁻¹⁶ Ω m² in the ab plane and 53.5 along c, with a harmonic mean of 37.3.", "The remaining notes are on the crystal's structure and ground state.", "The magnetic order is undecided, since the lowest states are too close to rank with confidence. DFT often gives a metal weak moments that the real one lacks, so this one's may not be real."]}, "run_times": {"this_property": ["r²SCAN+rVV10 single point with band energies, 19 runs (8 atoms, 1,024 k-points, spin-polarised): from 36 s (bands at 40 k-points) to 98 s (bands at 687 k-points) on 16 vCPUs (AMD EPYC), summing to 22 min.", "BoltzTraP2, band interpolation and Boltzmann transport, 5 runs (8 atoms, 10 bands): from 4 s (40 irreducible k-points) to 20 s (1,740 irreducible k-points) on 4 vCPUs (AMD EPYC), summing to 43 s.", "BoltzTraP2, band interpolation and Boltzmann transport (8 atoms, 10 bands, 4,807 irreducible k-points): 81 s on 32 vCPUs (Intel Xeon).", "Together these used 6.6 vCPU-hours."]}}